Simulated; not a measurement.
{"formula": "SrCaZnAsP", "space_group": "Cmc2_1", "property": "band gap under pressure", "method": {"name": "r²SCAN, from cells of slightly less and more volume with the shape and atoms relaxed, at 0 K", "program": "dft", "known_error": "In our tests of r²SCAN on nine mostly stiff crystals without moments, the gap's dE/d ln V was on average 1.0 eV from the measured one and its dE/dP 7 meV per GPa, though a soft crystal's error per GPa can be many times that."}, "notes": ["The remaining notes are on the crystal's structure and ground state.", "The gap in r²SCAN is typically 20 to 30% too narrow, by our tests."], "caution": "Some of these results are doubtful; see the notes after them.", "values": {"gap_slope_with_pressure_meV_per_GPa": -37.0, "gap_slope_with_log_volume_eV": 1.87, "least_direct_gap_slope_with_log_volume_eV": null, "hydrostatic_bulk_modulus_GPa": 50.6}, "structure": {"cell": {"a": 4.223, "b": 16.565, "c": 6.88}, "sites": [["Sr", "4a", 0, 0.1988, 0], ["Ca", "4a", 0, 0.0244, 0.2975], ["Zn", "4a", 0, 0.4095, 0.1443], ["As", "4a", 0, 0.1642, 0.5471], ["P", "4a", 0, 0.443, 0.5058]], "relaxed_in": "r²SCAN", "starting_structure": "a calculated one from the Open Quantum Materials Database"}, "ground_state": {"method": "r²SCAN", "program": "dft", "energy_above_hull_meV_per_atom": 0, "band_gap_eV": 1.12, "magnetic_order": "none"}, "notes_on_the_results": {"notes": ["With 2% less and more volume (steps of 0.02 in ln V), and the shape and atoms relaxed, the pressure changes by +1.06 and −0.96 GPa, which is a bulk modulus of 50.6 GPa. Each 1% of volume changes a by 0.21%, b by 0.25% and c by 0.54%.", "The r²SCAN gap changes by −39 meV when squeezed and by +36 meV when stretched, so dE/d ln V is 1.87 eV and dE/dP is −37.0 meV per GPa.", "The least direct gap changes by +14 meV when squeezed and by −24 meV when stretched. Those make no single slope. The squeezed side alone gives a dE/d ln V of −0.72 eV and the stretched side −1.21, and neither counts as a result."]}, "run_times": {"this_property": ["r²SCAN relaxation in a fixed cell, 8 runs (10 atoms, 162 k-points): from 12 s (1 step) to 27 s (5 steps) on 16 vCPUs (AMD EPYC), summing to 2.5 min.", "r²SCAN single point with band energies, 3 runs (10 atoms, 48 k-points, bands at 50 k-points): 24 to 30 s each on 4 vCPUs (AMD EPYC), summing to 82 s.", "Together these used 46 vCPU-minutes."]}}